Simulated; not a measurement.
{"formula": "Y3SnSe2", "space_group": "C2/c", "property": "electric field gradients and quadrupole couplings", "method": {"name": "r²SCAN+rVV10", "program": "dft", "known_error": "In our tests on 74 crystals, 83 quadrupole couplings of various elements lay typically 10% from the measured ones, and within 25% four times in five, though small ones can be far off."}, "notes": ["The gradients are for atoms at rest. Vzz is the tensor's principal value of largest size. A site's number counts its element's sites in the structure's order.", "Spin–orbit coupling is left out, which can move the gradients at and beside Sn. In our tests it moved some heavy elements' by next to nothing, and Bi's in Bi₂Se₃ by over half."], "caution": "Some of these results are doubtful; see the notes after them.", "structure": {"cell": {"a": 7.246, "b": 12.54, "c": 7.246, "beta": 109.45}, "sites": [["Y", "4c", 0.25, 0.25, 0], ["Y", "8f", 0.2438, 0.0851, 0.498], ["Sn", "4e", 0, 0.5822, 0.25], ["Se", "4e", 0, 0.2509, 0.25], ["Se", "4e", 0, 0.9167, 0.25]], "relaxed_in": "r²SCAN+rVV10", "starting_structure": "a calculated one from the Alexandria database"}, "values": {"sites": {"Y1": {"Vzz_1e21_V_per_m2": -8.73, "asymmetry": 0.03}, "Y2": {"Vzz_1e21_V_per_m2": 4.5, "asymmetry": 0.24}, "Sn": {"Vzz_1e21_V_per_m2": -1.15, "asymmetry": 0.48}, "Se1": {"Vzz_1e21_V_per_m2": 1.28, "asymmetry": 0.13, "Vzz_axis": "at 45° to its shortest bond (to Y)"}, "Se2": {"Vzz_1e21_V_per_m2": -2.13, "asymmetry": 0.47, "Vzz_axis": "at 65° to its shortest bond (to Y)"}}}, "ground_state": {"method": "r²SCAN+rVV10", "program": "dft", "energy_above_hull_meV_per_atom": 0, "magnetic_order": "none"}, "notes_on_the_results": {"notes": ["At Se1, a coarser mesh of k-points changes the gradient by 7%.", "By Löwdin's projections, Se1's p orbital along the axis of Vzz holds 1.56 electrons, and the two across it 1.57 each on average; Se2's p orbital along the axis of Vzz holds 1.57 electrons, and the two across it 1.57 each on average. These counts move charge from anions to cations, so they compare only between sites with like neighbours, and to about 0.03 electron. In our tests an imbalance of under 0.2 electron followed the gradient poorly.", "At Y1, Y2 and Sn, a coarser mesh of k-points may change the gradient by up to a quarter, or by 0.04 × 10²¹ V/m² where it is small."]}, "run_times": {"this_property": ["r²SCAN+rVV10 single point with electric field gradients, 2 runs (12 atoms): 17 s (288 k-points) and 29 s (600 k-points) on 16 vCPUs (AMD EPYC).", "r²SCAN+rVV10 single point (12 atoms, 288 k-points): 30 s on 16 vCPUs (AMD EPYC).", "Together these used 20 vCPU-minutes."]}}